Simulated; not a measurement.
{"formula": "Zr5Fe4Ir", "space_group": "P4/mmm", "property": "magnetic ground state among collinear orders", "method": {"name": "r²SCAN", "program": "dft", "known_error": "On metals of V to Ni other than oxides and halides in our tests, it told rightly whether a magnet has a net moment or is an antiferromagnet in 82 of 96, made strong magnets' net moments 14% too large on average, and gave moments to 13 of 22 that have no magnetic order. Its competing phases and elements may have used any of our builds. Put on one zero, their energies agreed within 0.13 meV per atom in nine of ten, but about one magnetic run in fifty ended in another state."}, "notes": ["The moments are spins alone, and a site's is that within a sphere whose radius is about 0.4 of its atom's shortest bond.", "A label such as Zr1 counts that element's sites, in the structure's order.", "The values with spin–orbit coupling rest on a further run, with no atom moved and the spins started along c. All the others leave it out.", "Moments that are too large can reverse the polarisation's sign, as they do in iron.", "r²SCAN puts the magnetic metals Cr, Fe and Co too low in energy beside many of their compounds, so one that has been made can seem unstable, most of all where that element is among its competing phases.", "In our tests r²SCAN made most magnetic metals' net moments too large, a few by over half. A weak moment can be several times too large, and even a large one may not be real."], "caution": "Some of these results are doubtful; see the notes after them.", "values": {"magnetic_order": "ferrimagnetic", "kind_of_order_is_decided_in_this_method": false, "net_moment_μB_per_formula_unit": 3.2, "magnetisation_T": 0.22, "site_moments_μB": {"Zr1": -0.62, "Zr2": -0.56, "Zr3": -0.3, "Ir": -0.12, "Fe1": 2.15, "Fe2": 1.78}, "spin_polarisation_at_fermi_level_percent": -21, "with_spin_orbit": {"sizes_of_spin_moments_μB": {"Zr": {"from": 0.29, "to": 0.61}, "Fe": {"from": 1.77, "to": 2.14}, "Ir": 0.2}, "net_spin_moment_μB_per_formula_unit": 3.2}, "without_it_on_the_same_k_points": {"sizes_of_spin_moments_μB": {"Zr": {"from": 0.29, "to": 0.61}, "Fe": {"from": 1.77, "to": 2.15}, "Ir": 0.25}, "net_spin_moment_μB_per_formula_unit": 3.15}, "list_of_orders": [{"order": "parallel spins on Fe1 and Fe2 with Zr1 and Zr2 opposed", "energy_meV_per_magnetic_atom": 0}, {"order": "spins opposed in none of the Fe1–Fe1 pairs at 3.23 Å, none of the Fe1–Fe2 pairs at 3.26 Å and all of the Fe2–Fe2 pairs at 6.44 Å", "energy_meV_per_magnetic_atom": 3.3}, {"order": "spins opposed in none of the Fe1–Fe1 pairs at 3.23 Å, half of the Fe1–Fe2 pairs at 3.26 Å and all of the Fe2–Fe2 pairs at 6.44 Å", "energy_meV_per_magnetic_atom": 22}, {"order": "spins opposed in all of the Fe1–Fe1 pairs at 3.23 Å, none of the Fe1–Fe2 pairs at 3.26 Å and none of the Fe2–Fe2 pairs at 6.44 Å (1.2 μB on Fe)", "energy_meV_per_magnetic_atom": 145}]}, "structure": {"cell": {"a": 3.227, "c": 16.231}, "sites": [["Zr", "1a", 0, 0, 0], ["Zr", "2g", 0, 0, 0.1999], ["Zr", "2g", 0, 0, 0.395], ["Ir", "1d", 0.5, 0.5, 0.5], ["Fe", "2h", 0.5, 0.5, 0.0996], ["Fe", "2h", 0.5, 0.5, 0.3013]], "relaxed_in": "r²SCAN", "starting_structure": "a guess, made by putting other elements into a known structure and scaling its cell"}, "ground_state": {"method": "r²SCAN", "program": "dft", "energy_above_hull_meV_per_atom": 127}, "notes_on_the_results": {"notes": ["By their coarse meshes of k-points, the list's energies can be several meV off.", "The polarisation is averaged over about 0.1 eV, and is negative since it favours the minority spin.", "The magnetic order is undecided, since the lowest states are too close to rank with confidence. One of them has opposed spins and no net moment, and the values are for another.", "This is the lowest state found from 35 collinear starts. The list's distances and energies, per Fe, are from rougher runs with fewer k-points, on the structure relaxed from parallel spins. With the two compared states relaxed and with the full k-points, the best other state whose large spins aren't parallel lies 4.0 meV per Fe higher. The list leaves out further states, from +23 up."]}}